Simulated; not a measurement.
{"formula": "Cs2PdSe8", "space_group": "I4_1/acd", "property": "formation and cohesive energy", "units": {"formation energy": "eV per atom", "cohesive energy": "eV per atom"}, "notes": ["These energies are for 0 K, without zero-point motion, and without spin–orbit coupling unless their method names it.", "The starting structure is a calculated one from the Materials Project, with 44 atoms in the primitive cell.", "A method without structure_from relaxed the crystal itself. Its time sums all of its runs on this crystal, with any search of magnetic orders. A method with structure_from starts from that ground state, whose runs its time leaves out, and so does one with relaxed_again_from, which then relaxes the crystal by its own method. Runs on elements and free atoms, which many crystals share, are mostly left out too. Machines differ, so like runs' times can differ severalfold. K-points are counted before symmetry."], "calculated": {"the local density approximation": [{"method": "LDA", "program": "our DFT code", "notes": ["Its PAW files were made for PBE, and in tests two programs' LDA formation energies typically differed by 0.01 eV per atom, and by 0.02 in oxides."], "values": {"formation energy": -0.486}, "vCPU_hours": 0.57, "longest_run": "Our DFT code, LDA single point (44 atoms, 2×2×2 k-mesh, spin-polarised): 58 s on 4 vCPUs (AMD EPYC)"}], "GGAs": [{"method": "AM05", "program": "VASP 6.6.1", "values": {"formation energy": -0.508}}, {"method": "BLYP", "program": "our DFT code", "values": {"formation energy": -0.53}, "vCPU_hours": 1.3, "longest_run": "Our DFT code, BLYP relaxation (44 atoms, 2×2×2 k-mesh, 10 steps): 82 s on 16 vCPUs (Intel Xeon)", "notes_on_the_results": {"notes": ["Its formation energy is from bcc Cs (space group Im-3m), fcc Pd (space group Fm-3m, ferromagnetic in BLYP, unlike the real metal) and trigonal Se (space group P3_121)."]}}, {"method": "PBE", "program": "VASP 6.6.1", "values": {"formation energy": -0.519}, "notes_on_the_results": {"notes": ["Its formation energy is from bcc Cs (space group Im-3m), fcc Pd (space group Fm-3m, ferromagnetic in PBE, unlike the real metal) and trigonal Se (space group P3_121)."]}}, {"method": "PBE", "program": "our DFT code", "values": {"formation energy": -0.518}, "vCPU_hours": 0.65, "longest_run": "Our DFT code, PBE single point (44 atoms, 2×2×2 k-mesh, spin-polarised): 58 s on 4 vCPUs (AMD EPYC)"}, {"method": "PBEsol", "program": "our DFT code", "values": {"formation energy": -0.492}, "vCPU_hours": 0.91, "longest_run": "Our DFT code, PBEsol single point with band energies (44 atoms, 2×2×2 k-mesh, bands at 30 k-points): 96 s on 16 vCPUs (Intel Xeon)"}, {"method": "PBEsol", "program": "VASP 6.6.1", "values": {"formation energy": -0.492}, "notes_on_the_results": {"notes": ["Its formation energy is from bcc Cs (space group Im-3m), fcc Pd (space group Fm-3m, ferromagnetic in PBEsol, unlike the real metal) and trigonal Se (space group P3_121)."]}}, {"method": "revPBE", "program": "our DFT code", "values": {"formation energy": -0.492}, "vCPU_hours": 1.0, "longest_run": "Our DFT code, revPBE relaxation (44 atoms, 2×2×2 k-mesh, 10 steps): 61 s on 16 vCPUs (AMD EPYC)", "notes_on_the_results": {"notes": ["Its formation energy is from bcc Cs (space group Im-3m), fcc Pd (space group Fm-3m, ferromagnetic in revPBE, unlike the real metal) and trigonal Se (space group P3_121)."]}}, {"method": "RPBE", "program": "our DFT code", "values": {"formation energy": -0.487}, "vCPU_hours": 1.1, "longest_run": "Our DFT code, RPBE single point (44 atoms, 2×2×2 k-mesh, spin-polarised): 59 s on 4 vCPUs (AMD EPYC)", "notes_on_the_results": {"notes": ["Its formation energy is from bcc Cs (space group Im-3m), fcc Pd (space group Fm-3m, ferromagnetic in RPBE, unlike the real metal) and trigonal Se (space group P3_121)."]}}], "GGAs with dispersion forces": [{"method": "BEEF-vdW", "program": "VASP 6.6.1", "values": {"formation energy": -0.518}, "notes_on_the_results": {"notes": ["Its formation energy is from bcc Cs (space group Im-3m), fcc Pd (space group Fm-3m, ferromagnetic in BEEF-vdW, unlike the real metal) and trigonal Se (space group P3_121)."]}}, {"method": "optB86b-vdW", "program": "VASP 6.6.1", "values": {"formation energy": -0.497}, "notes_on_the_results": {"notes": ["Its formation energy is from bcc Cs (space group Im-3m), fcc Pd (space group Fm-3m, ferromagnetic in optB86b-vdW, unlike the real metal) and trigonal Se (space group P3_121)."]}}, {"method": "optB88-vdW", "program": "VASP 6.6.1", "values": {"formation energy": -0.513}, "notes_on_the_results": {"notes": ["Its formation energy is from bcc Cs (space group Im-3m), fcc Pd (space group Fm-3m, ferromagnetic in optB88-vdW, unlike the real metal) and trigonal Se (space group P3_121)."]}}, {"method": "PBE+D3", "program": "our DFT code", "values": {"formation energy": -0.469}, "vCPU_hours": 0.64, "longest_run": "Our DFT code, PBE+D3 single point (44 atoms, 2×2×2 k-mesh, spin-polarised): 48 s on 4 vCPUs (AMD EPYC)"}, {"method": "rev-vdW-DF2", "program": "VASP 6.6.1", "values": {"formation energy": -0.488}, "notes_on_the_results": {"notes": ["Its formation energy is from bcc Cs (space group Im-3m), fcc Pd (space group Fm-3m, ferromagnetic in rev-vdW-DF2, unlike the real metal) and trigonal Se (space group P3_121)."]}}, {"method": "revPBE+D3", "program": "our DFT code", "values": {"formation energy": -0.418}, "vCPU_hours": 0.7, "longest_run": "Our DFT code, revPBE+D3 single point (44 atoms, 2×2×2 k-mesh, spin-polarised): 59 s on 4 vCPUs (AMD EPYC)"}, {"method": "rVV10", "program": "VASP 6.6.1", "values": {"formation energy": -0.481}, "notes_on_the_results": {"notes": ["Its formation energy is from bcc Cs (space group Im-3m), fcc Pd (space group Fm-3m, ferromagnetic in rVV10, unlike the real metal) and trigonal Se (space group P3_121)."]}}, {"method": "vdW-DF-cx", "program": "VASP 6.6.1", "values": {"formation energy": -0.486}}, {"method": "vdW-DF2", "program": "VASP 6.6.1", "values": {"formation energy": -0.52}, "notes_on_the_results": {"notes": ["Its formation energy is from bcc Cs (space group Im-3m), fcc Pd (space group Fm-3m, ferromagnetic in vdW-DF2, unlike the real metal) and trigonal Se (space group P3_121)."]}}, {"method": "vdW-DF3-opt2", "program": "VASP 6.6.1", "values": {"formation energy": -0.485}, "notes_on_the_results": {"notes": ["Its formation energy is from bcc Cs (space group Im-3m), fcc Pd (space group Fm-3m, ferromagnetic in vdW-DF3-opt2, unlike the real metal) and trigonal Se (space group P3_121)."]}}], "meta-GGAs": [{"method": "LAK", "program": "VASP 6.6.1", "values": {"formation energy": -0.586}, "notes_on_the_results": {"notes": ["Its formation energy is from bcc Cs (space group Im-3m), fcc Pd (space group Fm-3m, ferromagnetic in LAK, unlike the real metal) and trigonal Se (space group P3_121)."]}}, {"method": "MS2", "program": "VASP 6.6.1", "values": {"formation energy": -0.552}, "notes_on_the_results": {"notes": ["Its formation energy is from bcc Cs (space group Im-3m), fcc Pd (space group Fm-3m, ferromagnetic in MS2, unlike the real metal) and trigonal Se (space group P3_121)."]}}, {"method": "revTPSS", "program": "VASP 6.6.1", "notes": ["In our tests this functional took one or more elements, which it isn't run on, to energies that seem too low by over 0.1 eV per atom. A compound could do the same."], "values": {"formation energy": -0.521}, "notes_on_the_results": {"notes": ["Its formation energy is from bcc Cs (space group Im-3m), fcc Pd (space group Fm-3m, ferromagnetic in revTPSS, unlike the real metal) and trigonal Se (space group P3_121)."]}}, {"method": "r²SCAN", "program": "our DFT code", "values": {"formation energy": -0.591, "cohesive energy": 2.93}, "vCPU_hours": 0.75, "longest_run": "Our DFT code, r²SCAN relaxation (44 atoms, 2×2×2 k-mesh, 5 steps): 56 s on 16 vCPUs (Intel Xeon)", "notes_on_the_results": {"notes": ["Its formation energy is from bcc Cs (space group Im-3m), fcc Pd (space group Fm-3m, ferromagnetic in r²SCAN, unlike the real metal; the moments lower it by about 10 meV per atom) and trigonal Se (space group P3_121)."]}}, {"method": "r²SCAN", "program": "VASP 6.6.1", "values": {"formation energy": -0.591, "cohesive energy": 2.93}, "notes_on_the_results": {"notes": ["Its formation energy is from bcc Cs (space group Im-3m), fcc Pd (space group Fm-3m, ferromagnetic in r²SCAN, unlike the real metal; the moments lower it by about 10 meV per atom) and trigonal Se (space group P3_121)."]}}, {"method": "r²SCAN", "program": "ABINIT 10.8.3", "values": {"formation energy": -0.586}, "notes_on_the_results": {"notes": ["Its formation energy is from bcc Cs (space group Im-3m), fcc Pd (space group Fm-3m, ferromagnetic in r²SCAN, unlike the real metal; the moments lower it by about 10 meV per atom) and trigonal Se (space group P3_121)."]}}, {"method": "r²SCAN+D3", "program": "our DFT code", "values": {"formation energy": -0.574}, "vCPU_hours": 0.9, "longest_run": "Our DFT code, r²SCAN+D3 single point with band energies (44 atoms, 2×2×2 k-mesh, bands at 29 k-points): 59 s on 16 vCPUs (Intel Xeon)", "notes_on_the_results": {"notes": ["Its formation energy is from bcc Cs (space group Im-3m), fcc Pd (space group Fm-3m, ferromagnetic in r²SCAN+D3, unlike the real metal; the moments lower it by about 10 meV per atom) and trigonal Se (space group P3_121)."]}}, {"method": "r²SCAN+D4", "program": "our DFT code", "values": {"formation energy": -0.57}, "vCPU_hours": 0.81, "longest_run": "Our DFT code, r²SCAN+D4 single point with band energies (44 atoms, 2×2×2 k-mesh, bands at 29 k-points): 49 s on 16 vCPUs (AMD EPYC)", "notes_on_the_results": {"notes": ["Its formation energy is from bcc Cs (space group Im-3m), fcc Pd (space group Fm-3m, ferromagnetic in r²SCAN+D4, unlike the real metal; the moments lower it by about 10 meV per atom) and trigonal Se (space group P3_121)."]}}, {"method": "r²SCAN+rVV10", "program": "our DFT code", "values": {"formation energy": -0.578, "cohesive energy": 3.09}, "vCPU_hours": 1.2, "longest_run": "Our DFT code, r²SCAN+rVV10 relaxation (44 atoms, 2×2×2 k-mesh, 7 steps): 65 s on 16 vCPUs (Intel Xeon)", "notes_on_the_results": {"notes": ["Its formation energy is from bcc Cs (space group Im-3m), fcc Pd (space group Fm-3m, ferromagnetic in r²SCAN+rVV10, unlike the real metal; the moments lower it by about 10 meV per atom) and trigonal Se (space group P3_121)."]}}, {"method": "r²SCAN-L", "program": "VASP 6.6.1", "notes": ["In our tests this functional took one or more elements, which it isn't run on, to energies that seem too low by over 0.1 eV per atom. A compound could do the same."], "values": {"formation energy": -0.565}, "notes_on_the_results": {"notes": ["Its formation energy is from bcc Cs (space group Im-3m), fcc Pd (space group Fm-3m, ferromagnetic in r²SCAN-L, unlike the real metal) and trigonal Se (space group P3_121)."]}}, {"method": "SCAN", "program": "VASP 6.6.1", "values": {"formation energy": -0.586}, "notes_on_the_results": {"notes": ["Its formation energy is from bcc Cs (space group Im-3m), fcc Pd (space group Fm-3m, ferromagnetic in SCAN, unlike the real metal) and trigonal Se (space group P3_121)."]}}], "hybrid functionals": [{"method": "B3LYP", "program": "our DFT code", "values": {"formation energy": -0.597}, "vCPU_hours": 6.0, "longest_run": "Our DFT code, B3LYP relaxation (44 atoms, 4 k-points, 9 steps): 5.6 min on 32 vCPUs (AMD EPYC)", "notes_on_the_results": {"notes": ["Its formation energy is from bcc Cs (space group Im-3m), fcc Pd (space group Fm-3m, ferromagnetic in the lowest state that our search found in B3LYP, unlike the real metal) and trigonal Se (space group P3_121)."]}}, {"method": "HSE06", "program": "our DFT code", "values": {"formation energy": -0.585}, "vCPU_hours": 3.3, "longest_run": "Our DFT code, HSE06 relaxation (44 atoms, 4 k-points, 7 steps): 3.4 min on 32 vCPUs (AMD EPYC)", "notes_on_the_results": {"notes": ["Its formation energy is from bcc Cs (space group Im-3m), fcc Pd (space group Fm-3m, ferromagnetic in the lowest state that our search found in HSE06, unlike the real metal; the moments lower it by about 50 meV per atom) and trigonal Se (space group P3_121)."]}}, {"method": "HSE06", "program": "VASP 6.6.1", "values": {"formation energy": -0.589}, "notes_on_the_results": {"notes": ["Its formation energy is from bcc Cs (space group Im-3m), fcc Pd (space group Fm-3m, ferromagnetic in the lowest state that our search found in HSE06, unlike the real metal; the moments lower it by about 50 meV per atom) and trigonal Se (space group P3_121)."]}}, {"method": "HSE06+D3", "program": "our DFT code", "values": {"formation energy": -0.572}, "vCPU_hours": 4.5, "longest_run": "Our DFT code, HSE06 single point with band energies (44 atoms, 4 k-points, bands at 2 k-points): 3.5 min on 32 vCPUs (Intel Xeon)", "notes_on_the_results": {"notes": ["Its formation energy is from bcc Cs (space group Im-3m), fcc Pd (space group Fm-3m, ferromagnetic in the lowest state that our search found in HSE06+D3, unlike the real metal; the moments lower it by about 50 meV per atom) and trigonal Se (space group P3_121)."]}}, {"method": "HSEsol", "program": "our DFT code", "values": {"formation energy": -0.59}, "vCPU_hours": 20, "longest_run": "Our DFT code, HSEsol relaxation (44 atoms, 4 k-points, 5 steps): 30 min on 32 vCPUs (AMD EPYC)", "notes_on_the_results": {"notes": ["Its formation energy is from bcc Cs (space group Im-3m), fcc Pd (space group Fm-3m, ferromagnetic in the lowest state that our search found in HSEsol, unlike the real metal) and trigonal Se (space group P3_121)."]}}, {"method": "PBE0", "program": "our DFT code", "values": {"formation energy": -0.596}, "vCPU_hours": 2.7, "longest_run": "Our DFT code, PBE0 relaxation (44 atoms, 4 k-points, 7 steps): 2.8 min on 32 vCPUs (AMD EPYC)", "notes_on_the_results": {"notes": ["Its formation energy is from bcc Cs (space group Im-3m), fcc Pd (space group Fm-3m, ferromagnetic in the lowest state that our search found in PBE0, unlike the real metal) and trigonal Se (space group P3_121)."]}}, {"method": "r²SCAN0", "program": "our DFT code", "values": {"formation energy": -0.643}, "vCPU_hours": 3.1, "longest_run": "Our DFT code, r²SCAN0 relaxation (44 atoms, 4 k-points, 6 steps): 2.5 min on 32 vCPUs (AMD EPYC)", "notes_on_the_results": {"notes": ["Its formation energy is from bcc Cs (space group Im-3m), fcc Pd (space group Fm-3m, ferromagnetic in the lowest state that our search found in r²SCAN0, unlike the real metal) and trigonal Se (space group P3_121)."]}}, {"method": "r²SCANh", "program": "our DFT code", "values": {"formation energy": -0.613}, "vCPU_hours": 2.7, "longest_run": "Our DFT code, r²SCANh relaxation (44 atoms, 4 k-points, 5 steps): 2.8 min on 32 vCPUs (AMD EPYC)", "notes_on_the_results": {"notes": ["Its formation energy is from bcc Cs (space group Im-3m), fcc Pd (space group Fm-3m, ferromagnetic in the lowest state that our search found in r²SCANh, unlike the real metal) and trigonal Se (space group P3_121)."]}}]}, "without_a_value": [{"methods": ["OFR2 in VASP"], "why": "Our set-up doesn't run it."}]}